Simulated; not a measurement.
{"formula": "Ag3AsS4", "space_group": "P-43n", "property": "Raman spectrum", "method": {"name": "harmonic modes at Γ, from force constants, Born charges and Raman tensors by perturbation theory in r²SCAN, with Placzek's formula for a powder's areas at 532 nm and 300 K, off resonance", "program": "The DFT code, with our own scripts for the modes, their symmetries and their areas", "known_error": "In our tests on 40 insulators, half of 110 measured Raman lines were met within 1.4%, and nine in ten within 7%."}, "notes": ["Strongest means of largest area. Widths aren't calculated, and a narrow line may stand taller.", "A mode whose frequency is imaginary or zero has no Raman strength.", "Only a few kinds of bond are examined in naming a mode's motion, so it may also stretch others.", "Polar modes are given at their transverse frequencies, with only the Raman area that is scattered within about 15 cm⁻¹ of those. Their longitudinal and oblique waves scatter at other frequencies, and are left out of the lines, the total and the shares.", "A negative frequency is an imaginary one.", "Stability away from Γ wasn't calculated.", "The remaining notes are on the crystal's structure and ground state.", "r²SCAN puts Cu's and Ag's filled d levels too high, so such a compound's gap is typically 0.6 to 1.1 eV too narrow, and can close."], "caution": "Some of these results are doubtful; see the notes after them.", "structure": {"cell": {"a": 7.022}, "sites": [["Ag", "6c", 0.25, 0.5, 0], ["As", "2a", 0, 0, 0], ["S", "8e", 0.18, 0.18, 0.18]], "relaxed_in": "r²SCAN", "starting_structure": "a calculated one from the Open Quantum Materials Database"}, "values": {"lines_allowed_by_symmetry": 10, "strongest_line_cm-1": null, "strongest_line_percent_of_area": null, "strongest_line_efficiency_1e-9_per_cm_per_sr": null, "total_efficiency_1e-9_per_cm_per_sr": null, "lines": [{"frequency_cm-1": -15, "symmetry": "E", "area_percent_of_strongest": null, "kinetic_energy_and_motion": "Ag 100%"}, {"frequency_cm-1": 36, "symmetry": "T2", "area_percent_of_strongest": null, "kinetic_energy_and_motion": "Ag 90%"}, {"frequency_cm-1": 66, "symmetry": "T2", "area_percent_of_strongest": null, "kinetic_energy_and_motion": "Ag 78%, S 21%"}, {"frequency_cm-1": 85, "symmetry": "T2", "area_percent_of_strongest": null, "kinetic_energy_and_motion": "S 42%, Ag 36%, As 22%"}, {"frequency_cm-1": 136, "symmetry": "T2", "area_percent_of_strongest": null, "kinetic_energy_and_motion": "S 60%, Ag 29%; stretches Ag–S"}, {"frequency_cm-1": 190, "symmetry": "E", "area_percent_of_strongest": null, "kinetic_energy_and_motion": "S 100%; bends AsS₄ groups"}, {"frequency_cm-1": 220, "symmetry": "E", "area_percent_of_strongest": null, "kinetic_energy_and_motion": "S 100%; bends AsS₄ groups"}, {"frequency_cm-1": 221, "symmetry": "T2", "area_percent_of_strongest": null, "kinetic_energy_and_motion": "S 74%, As 20%; bends AsS₄ groups"}, {"frequency_cm-1": 359, "symmetry": "A1", "area_percent_of_strongest": null, "kinetic_energy_and_motion": "S 100%; stretches As–S symmetrically"}, {"frequency_cm-1": 385, "symmetry": "T2", "area_percent_of_strongest": null, "kinetic_energy_and_motion": "S 70%, As 30%; stretches As–S antisymmetrically"}], "optical_modes_by_where_symmetry_allows_them": {"Raman": "A1 + 3E", "Raman and infrared": "6T2", "neither Raman nor infrared": "2A2 + 6T1"}, "mean_electronic_permittivity": 7.44}, "ground_state": {"method": "r²SCAN", "program": "dft", "energy_above_hull_meV_per_atom": 34, "magnetic_order": "none"}, "notes_on_the_results": {"notes": ["In r²SCAN the least direct gap is only 0.70 eV, just under our limit of 0.7 eV, below which a response of third order depends strongly on the gap, and may not be converged. So the lines' areas are unsettled, and nothing that rests on them counts as a value.", "Its lines under 50 cm⁻¹ aren't counted among the strongest, in the shares or in the efficiencies. They lie close to the laser's own line, and their areas go nearly as the inverse square of an unsure frequency. As calculated, and in percent of the strongest line above 50 cm⁻¹, the area is under 1 at 36 cm⁻¹.", "By the unsettled areas, the line of largest area above 50 cm⁻¹, at 359 cm⁻¹ and of symmetry A1, has an efficiency of 20406 × 10⁻⁹ per cm and steradian, and 66% of the area of all the transverse lines above 50 cm⁻¹. Together, they have 30853 × 10⁻⁹ per cm and steradian.", "In the vibration at 359 cm⁻¹, with the largest move of an atom taken as 0.1 Å, the first-order changes of length include +0.10 Å for As–S (2.19 Å long) and −0.03 Å for Ag–S (2.62 Å long).", "With a least direct gap of only 0.70 eV in r²SCAN, the Raman strengths are rough, and in our test a gap of 1.2 eV gave ZnO the wrong strongest line. They grow fast as a gap narrows, so any error in the gap shows in them, and a laser of 2.33 eV that is near the real gap, or above it, gives other strengths, by resonance.", "The lowest frequency is too near zero to tell whether the crystal would distort, since for such a vibration a real one under 20 cm⁻¹ can't be told from an imaginary one.", "The remaining notes are on the crystal's structure and ground state.", "The crystal lies 34 meV per atom above another structure of this formula, a measured one (COD 1509825) in space group Pmn2_1."]}, "run_times": {"this_property": ["r²SCAN DFPT Γ-point phonons, permittivity and Born charges with their ground state (16 atoms, 108 k-points, further k-points of its own for the field's response): 76 s on 16 vCPUs (Intel Xeon).", "r²SCAN DFPT Raman tensors and χ⁽²⁾ with their ground state (16 atoms, 4×4×4 k-mesh, 8×8×8 k-mesh for the density and further k-points of its own for the field's response): 11 min on 16 vCPUs (Intel Xeon).", "Together these used 3.2 vCPU-hours."]}}